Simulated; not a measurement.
{"formula": "KLiY2O4", "space_group": "Cmcm", "property": "refractive index and optical absorption", "method": {"name": "r²SCAN by independent particles, moved to HSE06's gap, without excitons, local fields, phonons or spin–orbit coupling", "program": "dft", "known_error": "In our tests on 54 crystals with direct gaps over 1.2 eV, it missed the refractive index measured below the gap by 3% on average, while Abbe numbers were about a quarter too high, and absorption near the edge was often only half the measured."}, "notes": ["Coordinates of k are in the reciprocal axes of the conventional cell.", "The remaining notes are on the crystal's structure and ground state.", "The gap in r²SCAN is typically 20 to 30% too narrow, by our tests."], "structure": {"cell": {"a": 3.431, "b": 11.446, "c": 11.528}, "sites": [["K", "4c", 0, 0.0995, 0.25], ["Li", "4c", 0, 0.8203, 0.25], ["Y", "8f", 0, 0.3661, 0.0591], ["O", "4a", 0, 0, 0], ["O", "4c", 0, 0.4054, 0.25], ["O", "8f", 0, 0.2529, 0.6024]], "relaxed_in": "r²SCAN", "starting_structure": "a calculated one from the Alexandria database"}, "values": {"refractive_index_at_long_wavelengths": 1.82, "electronic_permittivity": 3.3, "refractive_index_at_589_nm": 1.84, "refractive_index_at_589_nm_by_polarisation": {"along a": 1.86, "along b": 1.83, "along c": 1.84}, "birefringence_at_long_wavelengths": 0.029, "birefringence_at_589_nm": 0.031, "abbe_number": 44, "onset_of_direct_absorption_at_1_per_μm_eV": 5.72, "onset_above_band_gap_eV": 0.54, "onset_of_direct_absorption_at_10_per_μm_eV": 6.11, "direct_absorption_at_589_nm_per_μm": 0, "efficiency_of_an_ideal_solar_cell_0.5_μm_thick_by_direct_absorption_percent": 0.0}, "ground_state": {"method": "r²SCAN", "program": "dft", "energy_above_hull_meV_per_atom": 3, "magnetic_order": "none"}, "notes_on_the_results": {"notes": ["Every transition is moved up by 1.03 eV, which makes the least direct gap 5.23 eV, as in HSE06. The band gap in HSE06 is 5.18 eV, and without phonons nothing is absorbed between the two.", "The transition across r²SCAN's least direct gap, at a point near k = (0, 1, 0.17), is forbidden or nearly so: its Kane energy 2|p|²/m is under 0.01 eV. The first transition at that point whose mean Kane energy is 1 eV or more lies 0.75 eV higher.", "Direct absorption that is under 1 per μm, but can still matter in a thick piece, begins at the least direct gap of 5.23 eV.", "Some polarisation reaches 1 per μm at 5.66 eV, and at 5.87 eV all of them do, a spread of 0.20 eV. By axis, it is first reached at 5.68 eV along a, 5.66 eV along b and 5.87 eV along c.", "Up to 12 eV, the mean ε₂, smoothed by 0.1 eV, has peaks of 4.0 at 9.5 eV and 4.7 at 11.5 eV.", "The onsets share the error of HSE06's gap. In our tests on crystals other than halides to which it gave 4 to 6 eV, HSE06 missed 14 measured band gaps by 0.4 eV on average, nearly always too narrow, and 28 edges of absorption by as much, either way."]}, "run_times": {"this_property": ["HSE06 single point with band energies (16 atoms, 24 k-points, bands at 5 k-points): 15 s on 16 vCPUs (Intel Xeon).", "r²SCAN single point with independent-particle optics (16 atoms, 80 k-points, 40-point k-mesh for the optics, 127 bands, k·p interpolation between the k-points): 66 s on 4 vCPUs (Intel Xeon).", "r²SCAN single point with independent-particle optics (16 atoms, 80 k-points, 1 k-point for the optics, 49 empty bands): 28 s on 4 vCPUs (Intel Xeon).", "Together these used 10 vCPU-minutes."]}}